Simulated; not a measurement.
{"formula": "CaRhSi4", "space_group": "C2/m", "property": "relaxed structure and formation energy", "method": {"name": "r²SCAN", "program": "dft", "known_error": "On alloys and other crystals with few anions or none in our tests, it missed measured formation enthalpies by 0.05 eV per atom and volumes by 1.5% on average. Its competing phases and elements may have used any of our builds. Put on one zero, their energies agreed within 0.13 meV per atom in nine of ten, but about one magnetic run in fifty ended in another state."}, "notes": ["A learned potential took the relaxation's first steps, and DFT finished it. No distortion of lower symmetry was looked for, except any that an order of spins or orbitals brings, so the crystal may be unstable against one.", "The hull is built from a list of measured and predicted phases of these elements, in the same method. Most of those were relaxed by a learned potential and then loosely by DFT, which in a few left the potential's cell as it was.", "In our tests the cohesive energies of 22 transition metals missed by 0.4 eV per atom on average, and a compound carries its elements' errors in proportion.", "The states at the Fermi level are averaged over about 0.1 eV.", "A label such as Si1 counts that element's sites, in the structure's order.", "The formation energy is relative to fcc Ca, fcc Rh and diamond Si.", "Our list of phases has no other structure of this formula, so none was compared."], "values": {"formation_energy_eV_per_atom": -0.467, "energy_above_hull_meV_per_atom": 78, "cohesive_energy_eV_per_atom": 4.83, "band_gap_eV": 0.0, "states_at_fermi_level_per_eV_per_atom": 0.3, "unenhanced_sommerfeld_coefficient_mJ_per_K2_per_mol_of_atoms": 0.71, "density_g_per_cm3": 3.98, "volume_Å3_per_atom": 17.76, "magnetic_order": "none", "dimensions_of_bonding": 3, "is_polar": false, "nearest_neighbours_Å": {"Rh–Si": 2.33, "Ca–Si": 2.98}, "neighbours": {"Ca": "13 Si at 2.98 to 3.43 Å and 3 Rh (1 at 3.24 and 2 at 3.29 Å)", "Rh": "5 Si (1 at 2.33, 2 at 2.35 and 2 at 2.39 Å) and 3 Ca (1 at 3.24 and 2 at 3.29 Å)", "Si1": "2 Rh at 2.39 Å, 5 Si (2 at 2.52, 1 at 2.64 and 2 at 2.73 Å) and 4 Ca (2 at 3.24 and 2 at 3.37 Å) [1 more Si at 3.12 Å]", "Si2": "1 Rh at 2.33 Å, 4 Si (2 at 2.45 and 2 at 2.52 Å) and 3 Ca (2 at 2.98 and 1 at 3.16 Å)", "Si3": "1 Rh at 2.35 Å, 4 Si at 2.38 to 2.73 Å and 3 Ca (1 at 3.11, 1 at 3.17 and 1 at 3.43 Å) [1 more Si at 3.32 Å]"}, "shortest_distances_of_other_pairs_Å": {"Rh–Rh": 3.61}, "lowest_mixture_of_other_formulas": [{"formula": "CaRhSi2", "space_group": "P2_1/m", "share_of_atoms": 0.667, "formation_energy_eV_per_atom": -0.817, "structure_is_from": "Alexandria"}, {"formula": "Si", "share_of_atoms": 0.333}], "energy_above_that_mixture_meV_per_atom": 78}, "structure": {"cell": {"a": 10.105, "b": 5.762, "c": 8.239, "beta": 117.3}, "sites": [["Ca", "4i", 0.1858, 0, 0.7869], ["Rh", "4i", 0.4636, 0, 0.1947], ["Si", "4g", 0, 0.229, 0], ["Si", "4i", 0.2321, 0, 0.1933], ["Si", "8j", 0.1328, 0.2118, 0.3723]], "relaxed_in": "r²SCAN", "before_relaxation": {"source": "a calculated one from the Alexandria database", "space_group": "C2/m", "cell": {"a": 10.169, "b": 5.784, "c": 8.222, "beta": 117.01}, "sites": [["Ca", "4i", 0.1872, 0, 0.7872], ["Rh", "4i", 0.4631, 0, 0.1956], ["Si", "4g", 0, 0.2264, 0], ["Si", "4i", 0.2318, 0, 0.1953], ["Si", "8j", 0.1318, 0.2117, 0.3758]]}}, "notes_on_the_results": {"notes": ["No lower state came from starting with parallel or opposed spins."]}, "run_times": {"relaxation_and_ground_state": ["The learned potential PET-MAD, first guess at the structure, which DFT may not use (12 atoms): 16 s on 4 vCPUs (AMD EPYC).", "r²SCAN single point, 3 runs (12 atoms): from 10 s (48 k-points, spin-polarised) to 12 s (144 k-points, light settings) on 4 vCPUs (AMD EPYC), summing to 32 s.", "r²SCAN single point, 8 runs: from 5 s (12 atoms, 144 k-points, spin-polarised, light settings) to 15 s (24 atoms, 72 k-points, spin-polarised, light settings) on 16 vCPUs (AMD EPYC), summing to 78 s.", "r²SCAN relaxation, 2 runs (12 atoms): 15 s (196 k-points, 9 steps) and 21 s (400 k-points, 7 steps) on 16 vCPUs (AMD EPYC).", "r²SCAN single point with band energies (12 atoms, 240 k-points, bands at 300 k-points): 12 s on 16 vCPUs (AMD EPYC).", "Together these used 37 vCPU-minutes."]}}